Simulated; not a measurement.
{"formula": "BiGaS3", "space_group": "Ama2", "property": "piezoelectric response", "method": {"name": "r²SCAN+rVV10, from the Berry phases and stresses of strained cells, the Born charges and the vibrations at Γ, at 0 K, with the response to a field in r²SCAN", "program": "dft", "known_error": "In our tests of r²SCAN on three crystals like wurtzite, d₃₃ was 2 to 20% from the measured one, and a soft crystal's coefficients, or those whose electrons' and atoms' parts largely cancel, can be much further off."}, "notes": ["The coefficients are the independent ones of one domain, in Voigt's notation, with x along a and y in the plane of a and b. e is for a held strain, and d for a free crystal. Both change sign in the inverted crystal.", "The values leave out spin–orbit coupling.", "The remaining notes are on the crystal's structure and ground state.", "Without spin–orbit coupling, the gap in r²SCAN+rVV10 of a compound of Pb, Bi or Po can be far wider than the real one, as it is in PbTe and Bi₂Te₃.", "With spin–orbit coupling a gap in r²SCAN+rVV10 is usually too narrow, so it needn't be nearer the real one than the gap without."], "caution": "Some of these results are doubtful; see the notes after them.", "structure": {"cell": {"a": 3.872, "b": 21.377, "c": 6.173}, "sites": [["Bi", "4b", 0.25, 0.1625, 0], ["Ga", "4b", 0.25, 0.3874, 0.0495], ["S", "4b", 0.25, 0.0693, 0.7074], ["S", "4b", 0.25, 0.2904, 0.2044], ["S", "4b", 0.25, 0.4103, 0.6973]], "relaxed_in": "r²SCAN+rVV10", "starting_structure": "a calculated one from the Alexandria database"}, "values": {"largest_longitudinal_e_C_per_m2": null, "largest_longitudinal_d_pC_per_N": null, "largest_shear_d_pC_per_N": null, "size_of_hydrostatic_d_pC_per_N": null, "largest_longitudinal_g_mV_m_per_N": null, "largest_thickness_coupling_k2_percent": null, "largest_shear_thickness_coupling_k2_percent": null, "largest_clamped_film_e31f_C_per_m2": null, "largest_harvesting_figure_GPa": null, "e_C_per_m2": null, "d_pC_per_N": null}, "ground_state": {"method": "r²SCAN+rVV10", "program": "dft", "energy_above_hull_meV_per_atom": 43, "magnetic_order": "none"}, "notes_on_the_results": {"notes": ["No reliable coefficients were found. With the atoms free, the lowest eigenvalue of the elastic constants, which counts a shear's constant twice, is −22.3 GPa, and still −8.7 GPa with the vibrations and strains stiffened by their likely error, so in this method the structure is mechanically unstable. The lowest eigenvalue belongs to the strain ε₆, with x along a and y in the plane of a and b. What the strained cells gave in r²SCAN+rVV10 follows. Those numbers are for a cell that is held in this shape, and don't count as results. Elastic constants, with the atoms free and no field: C₁₁ = 81.5, C₁₂ = 15.9, C₁₃ = 17.9, C₂₂ = 30.6, C₂₃ = 14.1, C₃₃ = 46.3, C₄₄ = −9.6, C₅₅ = 28.4 and C₆₆ = −11.1 GPa. Piezoelectric stress coefficients, with x along a and y in the plane of a and b: e₁₅ = −0.60, e₂₄ = −0.06, e₃₁ = −0.22, e₃₂ = −0.29 and e₃₃ = 0.31 C/m².", "The lowest vibration at Γ, at 17 cm⁻¹, is too near zero to tell whether the crystal would distort.", "The remaining notes are on the crystal's structure and ground state.", "Learned potentials relaxed some other structures of this formula and put them higher, and DFT didn't calculate them, so one may still be lower."]}, "run_times": {"this_property": ["r²SCAN+rVV10 finite-difference Γ-point phonons with their ground state (10 atoms, 60 k-points): 64 s on 16 vCPUs (AMD EPYC).", "r²SCAN DFPT permittivity and Born charges with their ground state (10 atoms, 60 k-points, further k-points of its own for the field's response): 22 s on 16 vCPUs (AMD EPYC).", "r²SCAN+rVV10 single point with Berry-phase polarisation, 7 runs (10 atoms, 112 k-points): 21 to 29 s each on 4 vCPUs (AMD EPYC), summing to 2.8 min.", "Together these used 34 vCPU-minutes."]}}